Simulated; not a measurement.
{"formula": "CuSe", "space_group": "P6_3/mmc", "property": "relaxed structure and ground state", "method": {"name": "BLYP", "program": "dft", "in_general": "The crystal is relaxed with density functional theory in a plane-wave PAW code, using BLYP, a GGA functional, with spin. DFT starts from a learned potential's guess (PET-MAD or PET-OMat) where that lies near the starting structure, and from the starting structure too where the guess goes far. A few collinear magnetic orders are tried wherever a moment survives, and the relaxation keeps the starting symmetry unless such an order lowers it. All this is at 0 K, for perfectly ordered crystals, without zero-point energy, spin–orbit coupling, a Hubbard U or long-range dispersion forces."}, "values": {"volume_Å3_per_atom": 22.05, "density_g_per_cm3": 5.37, "formation_energy_eV_per_atom": -0.177, "band_gap_eV": 0.0, "magnetic_order": "none"}, "structure": {"cell": {"a": 4.111, "c": 18.08}, "sites": [["Cu", "2c", "1/3", "2/3", 0.25], ["Cu", "4f", "1/3", "2/3", 0.6072], ["Se", "2d", "1/3", "2/3", 0.75], ["Se", "4e", 0, 0, 0.0685]], "relaxed_in": "BLYP", "starting_structure": "a calculated one from the Materials Project", "before_relaxation": {"space_group": "P6_3/mmc", "cell": {"a": 4.021, "c": 17.485}, "sites": [["Cu", "2c", "1/3", "2/3", 0.25], ["Cu", "4f", "1/3", "2/3", 0.6077], ["Se", "2d", "1/3", "2/3", 0.75], ["Se", "4e", 0, 0, 0.0695]]}}, "notes_on_the_results": {"notes": ["Relaxed CuSe: space group P6_3/mmc, 12 atoms in the primitive cell, 22.05 Å³ per atom, 5.37 g/cm³", "Neighbours: Cu1 has 3 Se at 2.37 Å [CuSe₃ trigonal plane]. Cu2 has 4 Se (3 at 2.47 and 1 at 2.58 Å) [CuSe₄ tetrahedron]. Se1 has 5 Cu (3 at 2.37 and 2 at 2.58 Å). Se2 has 3 Cu at 2.47 Å and 1 Se at 2.48 Å. The shortest Cu–Cu distance is 3.51 Å.", "Formation energy: −0.177 eV per atom, from fcc Cu (space group Fm-3m) and trigonal Se (space group P3_121).", "Magnetism: no moments. No lower state came from starting with parallel spins.", "Band gap (BLYP): none, so it is a metal. The density of states at the Fermi level, averaged over about 0.1 eV, is 0.34 per eV per atom."]}, "run_times": {"this_calculation": ["BLYP single point, 5 runs (12 atoms): from 14 s (162 k-points, light settings) to 39 s (162 k-points, spin-polarised, light settings) on 4 vCPUs, summing to 2.4 min.", "BLYP relaxation (12 atoms, 300 k-points, 6 steps): 69 s on 4 vCPUs (AMD EPYC).", "BLYP single point with band energies (12 atoms, 300 k-points, bands at 96 k-points): 59 s on 4 vCPUs (Intel Xeon).", "Together these used 18 vCPU-minutes."]}}